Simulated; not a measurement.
{"formula": "MgCd4S5", "space_group": "R3m", "property": "band gap", "method": {"name": "HSE06, without phonons or spin–orbit coupling, but for the values that name the coupling", "program": "dft", "known_error": "In our tests on 150 semiconductors to which it gave 1 to 4 eV, HSE06 missed the measured gap by 0.3 eV on average, and was up to about 1 eV too narrow in ionic ones."}, "values": {"band_gap_eV": 2.39, "gap_type": "direct", "valence_top_at": "Γ", "conduction_bottom_at": "Γ", "least_direct_gap_eV": 2.39, "band_gap_with_spin_orbit_eV": 2.38}, "structure": {"cell": {"a": 4.108, "c": 50.327}, "sites": [["Mg", "3a", 0, 0, 0], ["Cd", "3a", 0, 0, 0.2], ["Cd", "3a", 0, 0, 0.398], ["Cd", "3a", 0, 0, 0.6008], ["Cd", "3a", 0, 0, 0.7991], ["S", "3a", 0, 0, 0.1497], ["S", "3a", 0, 0, 0.3476], ["S", "3a", 0, 0, 0.5506], ["S", "3a", 0, 0, 0.7488], ["S", "3a", 0, 0, 0.9516]], "relaxed_in": "r²SCAN+rVV10", "starting_structure": "a calculated one from the Alexandria database"}, "ground_state": {"method": "r²SCAN+rVV10", "program": "dft", "energy_above_hull_meV_per_atom": 16, "band_gap_eV": 1.77, "magnetic_order": "none"}, "notes_on_the_results": {"notes": ["The gap with spin–orbit coupling is HSE06's, less the 0.01 eV that the coupling takes from the gap in r²SCAN on this structure."]}, "run_times": {"this_property": ["HSE06 single point (10 atoms, 49 k-points): 45 s on 16 vCPUs (AMD EPYC).", "r²SCAN single point, 2 runs (10 atoms): 10 s (49 k-points) and 17 s (196 k-points) on 4 vCPUs (Intel Xeon).", "r²SCAN single point with band energies, 2 runs (10 atoms, 49 k-points): 10 s (bands at 28 k-points) and 10 s (bands at 3 k-points) on 4 vCPUs.", "r²SCAN+SOC single point with band energies (10 atoms, 49 k-points, with a search for the band edges): 2.2 min on 16 vCPUs (Intel Xeon).", "Together these used 51 vCPU-minutes.", "Of these, the runs added for a study of the band edges with spin–orbit coupling used 39 vCPU-minutes."]}}